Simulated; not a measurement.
{"formula": "ZnSnAsP", "space_group": "I2_12_12_1", "property": "point defect", "of": {"defect": "Mn on Sn's site"}, "method": {"name": "HSE06 supercell at one k-point, with the atoms held where r²SCAN left them after a search in PBEsol, and corrected for its size", "program": "VASP 6.6.1, with our DFT code for the band gap and the permittivities, and pydefect 0.10.1 for the correction", "known_error": "Twelve levels of V to Ni in five semiconductors, none an oxide or halide, lay 0.2 eV too near the valence band on average and up to 0.75."}, "notes": ["Charges from +3 to −3 were calculated, in a supercell of 48 atoms whose images lie 10.8 Å apart. There, at one mean-value k-point, away from Γ, VASP relaxed 39 defect structures with PBEsol, and then, with r²SCAN, the best at each charge that the defect held. A relaxation stops, often at its first step in the second functional, once it is predicted to gain under 4 meV more in the first or 8 meV in the second, and that gain is counted. One that runs out of steps may have up to 50 meV left. The size correction (after Kumagai and Oba) uses a static permittivity of 14.1 to 14.3 by axis.", "Where Mn has a partly filled d or f shell, its levels are less sure, since its structures and spins come from semilocal functionals, and a hybrid too can misplace such a shell.", "Only the nearest neighbours are listed, so longer bonds may be left out."], "caution": "Some of these results are doubtful; see the notes after them.", "structure": {"cell": {"a": 5.737, "b": 5.766, "c": 11.557}, "sites": [["Zn", "4c", 0, 0.25, 0.1164], ["Sn", "4c", 0, 0.25, 0.6236], ["As", "4a", 0.779, 0, 0.25], ["P", "4b", 0.25, 0.0169, 0]], "relaxed_in": "r²SCAN", "starting_structure": "a calculated one, made by putting other elements into a structure from the Materials Project or the Crystallography Open Database and relaxing it with the learned potential PET-OMat"}, "values": {"host_band_gap_eV": 1.14, "stable_charges": [0, -1, -2], "transition_levels": [{"charges": "0/-1", "above_valence_band_eV": null, "below_conduction_band_eV": null}, {"charges": "-1/-2", "above_valence_band_eV": 0.65, "below_conduction_band_eV": 0.49}]}, "ground_state": {"method": "r²SCAN", "program": "our DFT code", "energy_above_hull_meV_per_atom": 5, "magnetic_order": "none"}, "notes_on_the_results": {"notes": ["VASP then ran HSE06 on five of the defect's structures and on the perfect cell, with the atoms held. Those are the states that were stable in r²SCAN or might become so, with any other spin that lay lowest in PBEsol but that neither of the two could hold, and the hybrid hasn't tested any other charge. The valence-band top is the perfect cell's highest level, moved by r²SCAN's step from its k-point to the true top, and the gap of 1.1 eV is HSE06's by our DFT code. These values leave out spin–orbit coupling, which narrows the ground state's gap by 0.06 eV.", "A carrier is widely spread in the hybrid. In so small a cell its exchange with itself and the size correction then make its level too deep, so that isn't settled. In our tests such acceptors came out 0.15 to 0.35 eV deeper than measured.", "As the Fermi level rises through the gap, the defect's charge goes from 0 to −1, then −2. (0/−1) isn't settled, and came out 0.30 eV above the valence-band top and 0.83 eV below the conduction-band bottom. (−1/−2) lies 0.65 eV above the valence-band top and 0.49 eV below the conduction-band bottom. No positive state was found to be stable in the gap (though the crossing (+1/0) lies only 0.16 eV inside the valence band).", "Counting from the valence-band top, the study from r²SCAN's energies, in the same gap, has (0/−1) at 0.25 eV; (−1/−2) at 0.62 eV.", "At a charge of 0, with three unpaired electrons and 81% of the atoms' spin on one Mn, it has 2 P at 2.38 Å and 2 As at 2.46 Å, where Sn had 2 P at 2.54 Å and 2 As at 2.60 Å. At a charge of −1, with four unpaired electrons and 89% of the atoms' spin on one Mn, it has 2 P at 2.39 Å and 2 As at 2.48 Å, where Sn had 2 P at 2.54 Å and 2 As at 2.60 Å. At a charge of −2, with five unpaired electrons and 95% of the atoms' spin on one Mn, it has 2 P at 2.42 Å and 2 As at 2.51 Å, where Sn had 2 P at 2.54 Å and 2 As at 2.60 Å.", "In HSE06 some of the charge is in a band at a charge of +3, so that state is left out.", "At a charge of 0 and −1 a carrier has a wide orbital, which in so small a cell gains up to 0.11 eV too much by exchange with itself, so it may be bound that much less.", "The remaining notes are on the crystal's structure and ground state.", "At its size, the gap in r²SCAN is typically 20 to 40% too narrow, by our tests, and can be under half the real one."]}, "run_times": {"this_property": ["Our DFT code, r²SCAN single point (8 atoms, 48 k-points): 7 s on 4 vCPUs (AMD EPYC).", "Our DFT code, HSE06 single point with band energies (8 atoms, 75 k-points, bands at 1 k-point): 56 s on 16 vCPUs (AMD EPYC).", "Our DFT code, r²SCAN single point with band energies (8 atoms, 5×5×5 k-mesh, bands at 4 k-points): 12 s on 4 vCPUs (AMD EPYC).", "Our DFT code, r²SCAN DFPT Γ-point phonons, permittivity and Born charges with their ground state (8 atoms, 200 k-points, further k-points of its own for the field's response): 6.9 min on 16 vCPUs (AMD EPYC).", "pydefect, finite-size charge corrections, 45 runs: 2 to 7 s each on 4 vCPUs, summing to 2.0 min.", "Its runs, timed or not, include those on the perfect crystal, and the semilocal search for the defect's structures."]}}